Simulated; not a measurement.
{"formula": "BaVF6", "space_group": "P-1", "property": "phonon spectrum", "method": {"name": "harmonic phonons by finite displacements in r²SCAN+U", "program": "The DFT code for the forces and phonopy 4.13 for the interpolation, with our own scripts for the force constants and sums", "known_error": "In our tests of r²SCAN on magnetic insulators, mostly with a U, the highest optical frequency at Γ, without any longitudinal shift, was typically 1% from the measured one and at worst 35% (17 crystals), and the entropy, which lacks the spins' part, up to 22% too low (4)."}, "notes": ["The force constants are from frozen waves at 8 distinct wavevectors, on a superlattice that is at least 9 Å across.", "The LO–TO splitting is from Born charges and ε∞ found by perturbation theory with PBEsol+U, on the crystal as relaxed in PBEsol+U, with a U of 2.4 eV on V, so the longitudinal modes and the highest frequency are less sure than the rest.", "The optical frequencies at Γ are without the shift of the longitudinal modes.", "The sums over the modes are given whether or not the crystal survives to each temperature, and leave out anharmonicity, thermal expansion and the spins' part.", "An instability between the calculated wavevectors could be missed, as could a weak one to a uniform strain.", "The Debye temperature is that of a Debye spectrum with the same mean frequency, and can lie far from the usual one, which rests on the sound waves.", "The dispersion's lines are in the reciprocal axes of the conventional cell, and run from Γ up to the wave that doubles the primitive cell. A point with * is interpolated, which is least sure for the lowest branches, and can make a real mode imaginary. At ζ = 0 the longitudinal modes have their shift for that direction. On a superlattice under 10 Å across, a low mode with * can be off by half or more, as one was in our test of HfVGe. Here the interpolation may well make the lowest modes too soft.", "Wavevectors q are in the reciprocal axes of the conventional cell.", "The remaining notes are on the crystal's structure and ground state.", "In our tests on five chlorides and bromides, the gap in r²SCAN with a U was up to 1.5 eV too narrow. We have tested no fluoride, whose gap may be several eV too narrow.", "r²SCAN+U can choose the wrong magnetic order, or give one to a crystal that really has none.", "A U can give moments to a compound with one d electron that really has none, as it does the metal SrVO₃, and VO₂, whose ions really pair.", "With a U, an order of the d orbitals can distort a crystal far more than it really does."], "caution": "Some of these results are doubtful; see the notes after them.", "structure": {"cell": {"a": 4.8, "b": 4.819, "c": 4.965, "alpha": 97.98, "beta": 98.12, "gamma": 98.08}, "sites": [["Ba", "1a", 0, 0, 0], ["V", "1h", 0.5, 0.5, 0.5], ["F", "2i", 0.1991, 0.2696, 0.5763], ["F", "2i", 0.2604, 0.5737, 0.1971], ["F", "2i", 0.4234, 0.8065, 0.7354]], "relaxed_in": "r²SCAN+U (U = 1 eV on V)", "starting_structure": "a calculated one, made by putting other elements into a structure from the Materials Project or the Crystallography Open Database and relaxing it with the learned potential PET-OMat"}, "values": {"has_imaginary_modes": false, "highest_frequency_cm-1": 703, "optical_frequencies_at_gamma_cm-1": [62, 100, 103, 114, 126, 139, 201, 209, 210, 215, 247, 266, 280, 285, 331, 430, 482, 543, 547, 591, 617], "highest_longitudinal_frequency_at_gamma_cm-1": 703, "frequencies_at_zone_boundary_cm-1": {"q = (1/2, 1/2, 1/2)": [23, 87, 96, 99, 104, 108, 127, 135, 137, 158, 169, 195, 203, 251, 279, 295, 303, 361, 476, 498, 555, 566, 610, 612], "q = (0, 1/2, 0)": [40, 75, 78, 96, 97, 102, 124, 134, 135, 185, 190, 199, 226, 246, 272, 284, 298, 342, 426, 476, 544, 578, 611, 689], "q = (0, 0, 1/2)": [43, 75, 80, 96, 99, 102, 113, 129, 129, 180, 203, 211, 223, 251, 274, 284, 286, 340, 417, 475, 553, 586, 612, 676], "q = (1/2, 0, 0)": [54, 63, 77, 93, 97, 104, 114, 137, 141, 180, 197, 206, 220, 243, 275, 295, 300, 343, 432, 467, 546, 570, 613, 697], "q = (1/2, 0, 1/2)": [55, 64, 73, 82, 99, 113, 124, 135, 136, 158, 170, 203, 208, 267, 278, 284, 307, 340, 421, 508, 534, 590, 612, 646], "q = (0, 1/2, 1/2)": [56, 64, 74, 95, 98, 115, 123, 130, 137, 159, 177, 196, 217, 266, 280, 283, 306, 338, 440, 498, 543, 589, 610, 640], "q = (1/2, 1/2, 0)": [60, 72, 74, 86, 97, 114, 122, 136, 142, 150, 161, 199, 210, 248, 278, 296, 310, 338, 459, 499, 549, 601, 612, 620]}, "dispersion_cm-1": {"(ζ, 0, 0)": {"ζ = 0": [0, 0, 0, 62, 102, 106, 126, 139, 166, 201, 209, 210, 216, 247, 275, 283, 285, 336, 430, 482, 547, 562, 617, 686], "ζ = 1/8*": [20, 23, 32, 69, 99, 104, 125, 138, 164, 197, 207, 211, 215, 247, 274, 285, 288, 337, 430, 479, 547, 564, 616, 688], "ζ = 1/4*": [38, 43, 60, 86, 90, 100, 120, 137, 156, 193, 201, 210, 218, 245, 274, 290, 293, 339, 431, 474, 547, 566, 615, 692], "ζ = 3/8*": [51, 57, 80, 83, 94, 106, 112, 135, 147, 185, 197, 208, 219, 244, 274, 294, 298, 342, 431, 469, 546, 569, 614, 696], "ζ = 1/2": [54, 63, 77, 93, 97, 104, 114, 137, 141, 180, 197, 206, 220, 243, 275, 295, 300, 343, 432, 467, 546, 570, 613, 697]}, "(0, ζ, 0)": {"ζ = 0": [0, 0, 0, 62, 100, 110, 126, 139, 166, 201, 209, 211, 216, 247, 267, 284, 285, 338, 430, 482, 545, 571, 617, 681], "ζ = 1/8*": [19, 25, 34, 70, 96, 109, 125, 135, 165, 200, 206, 209, 218, 247, 268, 281, 290, 338, 429, 481, 545, 572, 616, 682], "ζ = 1/4*": [36, 49, 62, 84, 90, 106, 119, 130, 159, 195, 200, 204, 222, 247, 270, 281, 295, 340, 428, 479, 544, 574, 614, 685], "ζ = 3/8*": [42, 68, 74, 87, 99, 109, 113, 129, 148, 189, 193, 200, 225, 247, 271, 283, 298, 341, 427, 477, 544, 577, 612, 688], "ζ = 1/2": [40, 75, 78, 96, 97, 102, 124, 134, 135, 185, 190, 199, 226, 246, 272, 284, 298, 342, 426, 476, 544, 578, 611, 689]}, "(0, 0, ζ)": {"ζ = 0": [0, 0, 0, 62, 103, 104, 126, 139, 166, 203, 209, 210, 216, 247, 268, 281, 285, 335, 430, 482, 544, 586, 617, 668], "ζ = 1/8*": [20, 24, 33, 68, 100, 103, 125, 135, 164, 201, 203, 213, 217, 248, 269, 282, 284, 336, 428, 480, 546, 585, 616, 669], "ζ = 1/4*": [37, 46, 61, 84, 93, 101, 120, 127, 156, 194, 202, 213, 220, 250, 271, 284, 284, 337, 424, 478, 549, 586, 615, 672], "ζ = 3/8*": [44, 65, 78, 89, 98, 104, 112, 122, 144, 185, 202, 211, 222, 251, 273, 284, 285, 339, 419, 476, 552, 586, 613, 675], "ζ = 1/2": [43, 75, 80, 96, 99, 102, 113, 129, 129, 180, 203, 211, 223, 251, 274, 284, 286, 340, 417, 475, 553, 586, 612, 676]}}, "density_of_states": {"bin_width_cm-1": 40, "percent_of_modes": [2, 9, 17, 11, 8, 8, 8, 8, 4, 0, 2, 4, 2, 3, 4, 6, 2, 0]}, "mean_frequency_cm-1": 268, "mean_frequency_by_element_cm-1": {"Ba": 88, "V": 369, "F": 281}, "debye_temperature_of_the_mean_frequency_K": 514, "widest_gap_cm-1": 52, "branch_groups": [{"branches": 13, "range_cm-1": [0, 226], "kinetic_energy_percent": {"F": 69, "Ba": 23}}, {"branches": 4, "range_cm-1": [243, 311], "kinetic_energy_percent": {"F": 89, "V": 11}}, {"branches": 1, "range_cm-1": [331, 361], "kinetic_energy_percent": {"F": 76, "V": 23}}, {"branches": 2, "range_cm-1": [413, 508], "kinetic_energy_percent": {"F": 98}}, {"branches": 4, "range_cm-1": [534, 703], "kinetic_energy_percent": {"F": 67, "V": 33}}], "zero_point_energy_meV_per_atom": 49.8, "vibrational_free_energy_meV_per_atom": {"50 K": 49, "100 K": 46, "200 K": 31, "298 K": 7, "600 K": -106, "1000 K": -313}, "vibrational_entropy_J_per_K_mol_atoms": {"50 K": 3.1, "100 K": 9.2, "200 K": 19.6, "298 K": 27.4, "600 K": 43.2, "1000 K": 55.6}, "isochoric_heat_capacity_J_per_K_mol_atoms": {"50 K": 5.8, "100 K": 11.8, "200 K": 18.1, "298 K": 21.0, "600 K": 23.8, "1000 K": 24.5}, "isochoric_specific_heat_at_298_K_J_per_g_K": 0.556, "mean_on_site_force_constant_N_per_m": {"Ba": 81, "V": 552, "F": 122}, "rms_displacement_along_one_axis_at_298_K_Å": null, "rms_displacement_along_one_axis_at_0_K_Å": null, "rms_displacement_by_axis_at_298_K_Å": null}, "ground_state": {"method": "r²SCAN+U", "program": "dft", "energy_above_hull_meV_per_atom": 0, "magnetic_order": "ferromagnetic", "kind_of_order_is_decided_in_this_method": false}, "notes_on_the_results": {"notes": ["No mode is imaginary at the wavevectors that were calculated. Between them the interpolation dips to 20i cm⁻¹ in a few modes, which is probably its own error. Calculated directly at q = (1/3, 1/3, 1/3), where it gave 15i, the lowest mode is 37 cm⁻¹.", "The zone's boundary is listed only where a wave doubles the cell. The softest mode there has 68% of its kinetic energy on Ba and 32% on F. F moves furthest.", "The displacements are unsettled and may be far off, and the sums at 50 to 200 K are less sure than the rest, since they rest on the longest waves, which the interpolation makes too soft.", "The forces are those of its calculated ferromagnetic order at 0 K.", "Its d or f orbitals are ordered, and how its modes split depends on which of their states the search found.", "The remaining notes are on the crystal's structure and ground state.", "The crystal's relaxation began in space group R-3 with 8 atoms in the primitive cell, and didn't keep that symmetry.", "The magnetic order is undecided, since the lowest states are too close to rank with confidence.", "The gap depends on the order: in r²SCAN+U and on the same k-points, another state, with opposed spins and no net moment, has a gap that is 0.11 eV wider."]}, "run_times": {"this_property": ["r²SCAN+U single point, 149 runs (spin-polarised): from 14 s (8 atoms, 288 k-points) to 2.1 min (24 atoms, 90 k-points) on 16 vCPUs (AMD EPYC), summing to 1.9 h.", "PBEsol+U single point, 4 runs (8 atoms, spin-polarised): from 6 s (48 k-points, light settings) to 12 s (96 k-points) on 4 vCPUs (AMD EPYC), summing to 35 s.", "PBEsol+U search for the lowest filling of the orbitals, 2 runs (8 atoms, 3×3×3 k-mesh, spin-polarised, light settings): 5 to 35 s each on 4 vCPUs (AMD EPYC).", "PBEsol+U relaxation, 2 runs (8 atoms, spin-polarised): 19 s (392 k-points, 2 steps) and 22 s (96 k-points, 13 steps) on 16 vCPUs (AMD EPYC).", "PBEsol+U single point with band energies, 3 runs (8 atoms, 392 k-points, spin-polarised): from 12 s (bands at 52 k-points) to 15 s (bands at 305 k-points) on 16 vCPUs (AMD EPYC), summing to 40 s.", "PBEsol+U DFPT permittivity and Born charges with their ground state (8 atoms, 240 k-points, further k-points of its own for the field's response, spin-polarised): 84 s on 16 vCPUs (AMD EPYC).", "phonopy, phonon spectrum and thermal properties from given force constants (8 atoms): 4 s on 4 vCPUs (AMD EPYC).", "phonopy, phonon density of states from given force constants (8 atoms): 4 s on 4 vCPUs (AMD EPYC).", "phonopy, phonon dispersion from given force constants (8 atoms): 2 s on 4 vCPUs (AMD EPYC).", "Together these used 32 vCPU-hours."]}}